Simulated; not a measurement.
{"title": "Electromigration: the electrons' wind on Pd as it jumps into a vacancy of PdAl", "method": "Plane-wave PAW DFT, at 570 eV with a Fermi–Dirac smearing of 0.1 eV and no spin–orbit coupling, in a cell of 128 sites at the cold lattice. r²SCAN relaxed this named jump's ends, from shaken starts, and its path, by a nudged elastic band of five images that also tried three routes to the side, and searched its start and top for lower electronic states. Other routes through the crystal weren't searched here. On a spline through that band, and with no further relaxation, 11 images gave self-consistent Hamiltonians on 4×4×4 k-points, which the program projected on s, p and d orbitals on 2×2×2. The highest energy is that of a parabola through the top three. The wind is from our own script, and not from that program. It sets each Hamiltonian into the infinite crystal, solves for the scattered waves at the Fermi level (broadened by 0.06 eV) to all orders, fills them as a current would with one relaxation time for all, and sums their work on the atom and its yielding neighbours. Between images it interpolates the Hamiltonians by a cubic, and takes more points of that wherever the force peaks. PBEsol, RPBE and LAK take the same path, scaled to each one's own volume of the crystal, and start from the same spin state. This is a jump in the bulk, whereas atoms in a thin line mostly move along its boundaries and faces. LAK's energies aren't given.", "our tests": "From cells of 64 sites to ones of 108 or 125, r²SCAN's K changed by 1 to 11% for the own atoms of Al, Cu and Mo, by 9 µΩ·cm (over half of a value near zero) for Rh's, and by 40% for Ni in NiAl. From about 100 sites to twice as many, it changed by 7% for that jump and by 4% for one of Al in CuAl2. Twice as many images changed it by 2% or less for Mn in Cu and Nb in Al3Nb, by 3 and 12 µΩ·cm (17% and nearly all, of values near zero) for Ir in IrAl and Rh in RhSi, and by 6 to 48% for Co in Cu, Rh, Ir, W and Co2Si, whose electronic state seems to switch on the way. A band of 11 images changed it by at most 5% in five crooked jumps, and twice the broadening raised Mo's by 11%. On unrelaxed jumps in PBEsol, a rough second route through the program's own linear response gave the force at the top within about 15% in Cu and Al and 35% in Mo. The single relaxation time is untested, and matters most where electrons and holes nearly cancel.", "lab check": "This method missed its lab check. Against 14 firmly measured effective charges times resistivities, nearly all in noble or simple metals, the main method had the wrong sign in 1 (sodium, whose cold cell distorted), and erred by a factor of 1.7 on average, with a wrong sign counted as tenfold. Against 14 less certain ones it had the wrong sign in 4, and the factor was 3.3. In transition metals its sign was wrong in 3 of 4. Most measurements include the direct force, and laboratories differ severalfold. We found none for Ru, Mo, Rh, Ir, W or a compound.", "host": {"formula": "PdAl", "structure": "B20", "space group": "P2_13 (198)", "a, b and c in r²SCAN, Å": [4.866, 4.866, 4.866]}, "jump": {"sites": "from the Pd site to another", "length, Å": 3.0, "in units of a, b and c": [0.2, -0.3, 0.5], "its path, in r²SCAN": "With its copies this jump leads through the whole crystal."}, "result": {"about": "K is the current's work over the whole jump, divided by the jump's length, the charge e and the current density. It's negative where the atom is pushed along the electrons' flow, towards the anode, and K over the metal's resistivity is the wind's part of this jump's effective charge Z*. The field's direct force isn't in it. An element's measured Z* combines all the jumps that carry it through the crystal, and a solute's also has the flow of vacancies around it.", "the wind's coefficient K, in µΩ·cm, for a current along the jump": {"r²SCAN": -261, "PBEsol": -267, "RPBE": -248, "LAK": -247}, "K with the Fermi level 0.05 eV lower and higher, in r²SCAN": [-237, -277], "direction": "As calculated, with the current along the jump, the wind pushes it along the electrons' flow in each method, and their range is 8% of their mean. K's real sign may be the opposite, since this method often had the wrong sign against the few, uncertain measurements in transition metals.", "the size of its mean force at 10 MA/cm², in r²SCAN, eV/µm": 0.26, "the highest energy over the start, with no current, eV": {"r²SCAN": 1.99, "PBEsol": 2.02, "RPBE": 1.74}, "rates": {"about": "The common logarithm of (kT/h) exp(−E/kT), per second, for this jump once the vacancy is there, with the highest energy as E. The prefactor is assumed, so it may be a power of ten or two off. In our tests, larger cells changed such barriers by up to 7%, or by up to about 2.5 powers of ten at 105 °C.", "105 °C": {"r²SCAN": -13.6, "PBEsol": -14.0, "RPBE": -10.3}, "400 °C": {"r²SCAN": -1.8, "PBEsol": -2.0, "RPBE": 0.1}}}, "along the path, in r²SCAN": {"the atom's progress along the jump at each image, Å": [0.02, 0.23, 0.49, 0.8, 1.14, 1.47, 1.81, 2.15, 2.47, 2.74, 2.96], "energy at each image, eV": [0.0, 0.18, 0.68, 1.34, 1.82, 1.99, 1.81, 1.31, 0.66, 0.18, 0.0], "K in each stretch between images, µΩ·cm": [97, 92, -104, -489, -716, -717, -487, -146, 88, 174], "its nearest atoms in r²SCAN, Å": {"at the start": ["1 Al at 2.54", "1 Al at 2.56", "1 Al at 2.57", "3 Al at 2.60", "1 Al at 2.65", "1 Pd at 2.98", "1 Pd at 2.99", "2 Pd at 3.00", "1 Pd at 3.01"], "at the top": ["1 Al at 2.34", "1 Al at 2.47", "1 Al at 2.49", "1 Al at 2.63", "1 Pd at 2.67", "1 Al at 2.69"]}, "the whole defect's resistivity, µΩ·cm per at.%": {"by our script, with Ziman's formula, along the jump": {"at the start": 13.5, "at the middle image": 64.4}, "at the start, as a mean over directions": {"by that formula": 13.4, "by the program's own solver, in r²SCAN": 12.6}}}, "series": ["The electrons' wind on the host atoms in conductors for wiring"], "structures, in r²SCAN": {"crystal": {"primitive vectors, Å": [[4.8657, 0.0, 0.0], [0.0, 4.8657, 0.0], [0.0, 0.0, 4.8657]], "atoms, Å": ["Al 4.1094 4.1094 4.1094", "Al 3.1892 0.7563 1.6765", "Al 1.6765 3.1892 0.7563", "Al 0.7563 1.6765 3.1892", "Pd 0.7193 0.7193 0.7193", "Pd 1.7136 4.1464 3.1522", "Pd 3.1522 1.7136 4.1464", "Pd 4.1464 3.1522 1.7136"], "supercell, in primitive vectors": [[2, 0, 2], [0, 2, 2], [-2, 0, 2]]}, "the jump's two sites, Å": [[0.7193, 0.7193, 0.7193], [1.7136, -0.7193, 3.1522]], "the atom and its nearest at the start, from its first site": ["Pd 0.006 -0.011 0.017", "Al 0.979 -2.356 0.095", "Al -1.474 -1.479 -1.465", "Al -2.382 0.024 0.96", "Al 0.078 0.901 2.45", "Al 0.036 0.954 -2.398", "Al 2.411 -0.023 1.017", "Al 0.958 2.46 0.046", "Pd -1.407 -2.436 1.014", "Pd 2.428 0.984 -1.422", "Pd -1.432 2.426 1", "Pd 0.993 -1.438 -2.433", "Pd -2.43 0.991 -1.439", "Al -1.479 -1.478 3.378", "Al 3.383 -1.475 -1.466", "Al -1.473 3.383 -1.473", "Pd 2.422 0.977 3.421", "Pd 3.41 -2.428 1.006", "Pd -2.418 0.988 3.422", "Pd 3.417 2.416 1"], "the atom and its nearest at the top, from its first site": ["Pd 0.185 -0.534 1.421", "Al -0.034 1.327 2.819", "Al 2.548 0.018 0.978", "Al 0.938 -2.435 -0.008", "Al -2.336 0.003 0.92", "Pd -1.509 -2.551 0.957", "Al -1.456 -1.477 3.333", "Al 0.943 2.408 0.121", "Pd 2.406 0.969 3.405", "Al -1.407 -1.431 -1.4", "Pd -1.44 2.422 1.016", "Pd -0.003 -0.025 4.9", "Al 0.039 -3.921 2.453", "Pd -2.462 1 3.436", "Pd 3.399 -2.426 0.991", "Al 3.345 -1.471 3.362", "Pd 2.405 0.99 -1.403", "Pd 0.99 -1.442 -2.43", "Al 0.021 0.909 -2.355", "Al 0.961 -2.409 4.931", "Pd -2.415 0.98 -1.43"]}, "run_times": ["r²SCAN relaxation of the perfect crystal (8 atoms): 21 s on 8 vCPUs (Intel Xeon).", "r²SCAN relaxations and nudged elastic band in the DFT code, in which at least one calculation stopped for want of memory (127 atoms): 6,947 s on 16 vCPUs (Intel Xeon 6975P-C).", "r²SCAN relaxations and nudged elastic band in the DFT code (127 atoms): 140 s on one H100.", "r²SCAN single points along a jump, with their models in local orbitals, in the DFT code (127 atoms): 7,079 s on 32 vCPUs (Intel Xeon).", "PBEsol stresses of the perfect crystal, for its volume, in the DFT code (8 atoms): 52 s on 8 vCPUs (Intel Xeon).", "PBEsol single points along a jump, with their models in local orbitals, in the DFT code (127 atoms): 5,659 s on 32 vCPUs (Intel Xeon).", "RPBE stresses of the perfect crystal, for its volume, in the DFT code (8 atoms): 52 s on 8 vCPUs (Intel Xeon).", "RPBE single points along a jump, with their models in local orbitals, in the DFT code (127 atoms): 6,217 s on 32 vCPUs (Intel Xeon).", "LAK stresses of the perfect crystal, for its volume, in the DFT code (8 atoms): 51 s on 8 vCPUs (AMD EPYC).", "LAK single points along a jump, with their models in local orbitals, in the DFT code (127 atoms): 5,798 s on 32 vCPUs (AMD EPYC).", "r²SCAN residual resistivity in the DFT code (127 atoms): 653 s on 16 vCPUs (Intel Xeon 6975P-C)."]}